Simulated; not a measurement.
{"series": "surface segregation, as the face changes (dopant: Zn; its sublattice: cation sites; crystal: GaN; cover: none)", "what_changes": "the face", "about": "These values are gathered from the members' own records, and the series may have further members that aren't given here. A pair of members is compared in the methods that have both. The methods disagree on it if two put it in opposite orders, each by more than any stated margin, and it's otherwise too close to tell if one is within that margin. Signs are counted likewise. A percentage is null where the mean size is within the margin. Agreement between methods doesn't show that they're right.", "quantities": [{"quantity": "the segregation energy from a deep layer to the lowest site in the outermost layer of the atoms that it replaces, with any cover left in place, in eV", "methods_and_checks": ["Plane-wave PAW DFT on slabs in the DFT code, with no zero-point terms. The structures were relaxed with r²SCAN+rVV10, and any other method is a single point on those. This sort of step missed our check against measurements. Against 6 measured segregation enthalpies on Si(001) and Ge(001), r²SCAN+rVV10 was off by 0.29 eV on average (53% of their mean size), and too low in 4. On the same structures the error was 0.30 eV (53%) in HSE06-D3(BJ), 0.26 eV (47%) in rev-vdW-DF2, 0.28 eV (51%) in RPBE. Of 9 differences over 0.3 eV between those cases, r²SCAN+rVV10 had the right sign in 8, and was off by 0.39 eV (72%) on average. The references are all one laboratory's, from growth that may not have reached equilibrium, and no compound was checked. RPBE has no dispersion term, so can put a state that dispersion binds, as it does a large adsorbed molecule, far too high. The methods' agreement is therefore also counted without it. "], "members": [{"member": "(000-1)-2×2 with metal adatoms", "note": "Its own record lists a doubt.", "r²SCAN+rVV10": -1.83, "HSE06-D3(BJ)": -2.46, "rev-vdW-DF2": -1.5, "RPBE": -1.55}, {"member": "(0001)-2×2 with metal adatoms", "note": "Its own record lists a doubt. Its deep reference's carrier lies at the surface, so the value depends on that depth.", "r²SCAN+rVV10": -0.43, "HSE06-D3(BJ)": -0.45, "rev-vdW-DF2": -0.58, "RPBE": -0.7}, {"member": "(10-10)", "note": "Its own record lists a doubt.", "r²SCAN+rVV10": -1.13, "HSE06-D3(BJ)": -1.56, "rev-vdW-DF2": -0.86, "RPBE": -0.94}, {"member": "(11-20)", "note": "Its own record lists a doubt.", "r²SCAN+rVV10": -0.69, "HSE06-D3(BJ)": -1.07, "rev-vdW-DF2": -0.5, "RPBE": -0.52}], "agreement": {"margin": 0.03, "all methods but RPBE": {"on_each_member's_sign": {"agree": 4, "disagree": 0}, "on_each_pair's_order": {"agree": 5, "disagree": 1}}, "all methods": {"on_each_member's_sign": {"agree": 4, "disagree": 0}, "on_each_pair's_order": {"agree": 5, "disagree": 1}}, "HSE06-D3(BJ) against r²SCAN+rVV10": {"on_each_member's_sign": {"agree": 4, "disagree": 0}, "on_each_pair's_order": {"agree": 6, "disagree": 0}, "mean_difference": -0.365, "mean_absolute_difference_as_percent_of_the_mean_size": 35.8, "mean_absolute_difference_in_changes_between_members_as_percent_of_their_mean_size": 40.5}, "rev-vdW-DF2 against r²SCAN+rVV10": {"on_each_member's_sign": {"agree": 4, "disagree": 0}, "on_each_pair's_order": {"agree": 5, "disagree": 1}, "mean_difference": 0.16, "mean_absolute_difference_as_percent_of_the_mean_size": 23.0, "mean_absolute_difference_in_changes_between_members_as_percent_of_their_mean_size": 32.8}, "RPBE against r²SCAN+rVV10": {"on_each_member's_sign": {"agree": 4, "disagree": 0}, "on_each_pair's_order": {"agree": 5, "disagree": 1}, "mean_difference": 0.0925, "mean_absolute_difference_as_percent_of_the_mean_size": 22.3, "mean_absolute_difference_in_changes_between_members_as_percent_of_their_mean_size": 36.0}}}, {"quantity": "the segregation energy from a deep layer to the lowest site in the second outermost layer of the atoms that it replaces, with any cover left in place, in eV", "methods_and_checks": ["Plane-wave PAW DFT on slabs in the DFT code, with no zero-point terms. The structures were relaxed with r²SCAN+rVV10, and any other method is a single point on those. This sort of step missed our check against measurements. Against 6 measured segregation enthalpies on Si(001) and Ge(001), r²SCAN+rVV10 was off by 0.29 eV on average (53% of their mean size), and too low in 4. On the same structures the error was 0.30 eV (53%) in HSE06-D3(BJ), 0.26 eV (47%) in rev-vdW-DF2, 0.28 eV (51%) in RPBE. Of 9 differences over 0.3 eV between those cases, r²SCAN+rVV10 had the right sign in 8, and was off by 0.39 eV (72%) on average. The references are all one laboratory's, from growth that may not have reached equilibrium, and no compound was checked. RPBE has no dispersion term, so can put a state that dispersion binds, as it does a large adsorbed molecule, far too high. The methods' agreement is therefore also counted without it. "], "members": [{"member": "(000-1)-2×2 with metal adatoms", "note": "Its own record lists a doubt.", "r²SCAN+rVV10": -0.97, "HSE06-D3(BJ)": -1.49, "rev-vdW-DF2": -0.69, "RPBE": -0.74}, {"member": "(0001)-2×2 with metal adatoms", "note": "Its own record lists a doubt. Its deep reference's carrier lies at the surface, so the value depends on that depth.", "r²SCAN+rVV10": -0.67, "HSE06-D3(BJ)": -0.68, "rev-vdW-DF2": -0.7, "RPBE": -0.7}, {"member": "(10-10)", "note": "Its own record lists a doubt.", "r²SCAN+rVV10": 0.03, "HSE06-D3(BJ)": -0.18, "rev-vdW-DF2": 0.06, "RPBE": 0.02}, {"member": "(11-20)", "note": "Its own record lists a doubt.", "r²SCAN+rVV10": -0.16, "HSE06-D3(BJ)": -0.48, "rev-vdW-DF2": -0.02, "RPBE": 0.01}], "agreement": {"margin": 0.03, "all methods but RPBE": {"on_each_member's_sign": {"agree": 2, "disagree": 1, "too_close_to_tell": 1}, "on_each_pair's_order": {"agree": 5, "disagree": 0, "too_close_to_tell": 1}}, "all methods": {"on_each_member's_sign": {"agree": 2, "disagree": 1, "too_close_to_tell": 1}, "on_each_pair's_order": {"agree": 4, "disagree": 0, "too_close_to_tell": 2}}, "HSE06-D3(BJ) against r²SCAN+rVV10": {"on_each_member's_sign": {"agree": 3, "disagree": 0, "too_close_to_tell": 1}, "on_each_pair's_order": {"agree": 6, "disagree": 0}, "mean_difference": -0.265, "mean_absolute_difference_as_percent_of_the_mean_size": 57.9, "mean_absolute_difference_in_changes_between_members_as_percent_of_their_mean_size": 46.7}, "rev-vdW-DF2 against r²SCAN+rVV10": {"on_each_member's_sign": {"agree": 2, "disagree": 0, "too_close_to_tell": 2}, "on_each_pair's_order": {"agree": 5, "disagree": 0, "too_close_to_tell": 1}, "mean_difference": 0.105, "mean_absolute_difference_as_percent_of_the_mean_size": 26.2, "mean_absolute_difference_in_changes_between_members_as_percent_of_their_mean_size": 29.6}, "RPBE against r²SCAN+rVV10": {"on_each_member's_sign": {"agree": 2, "disagree": 0, "too_close_to_tell": 2}, "on_each_pair's_order": {"agree": 5, "disagree": 0, "too_close_to_tell": 1}, "mean_difference": 0.09, "mean_absolute_difference_as_percent_of_the_mean_size": 24.0, "mean_absolute_difference_in_changes_between_members_as_percent_of_their_mean_size": 27.4}}}]}